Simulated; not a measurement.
{"formula": "ZrNi4Al2", "space_group": "P2_1/m", "property": "orbital make-up of the electronic states", "method": {"name": "r²SCAN, with Löwdin's projections of the states", "program": "our DFT code", "known_error": "In our tests on 61 crystals, our DFT code and VASP agreed within 0.05 eV on a centre and 1 point on a share nine times in ten, but another choice of orbitals often changes a share by 10 to 60% of itself, and typically moves a centre by 0.1 eV, or by 0.3 for an early metal's d and 0.7 for a metal's p."}, "notes": ["Our DFT code projects the states on free atoms' orbitals, made orthogonal by Löwdin's method, and our own script averages over energy, so counts and shares are approximate.", "A shell's centre is the mean energy of the middle 80% of its filled states, over all its element's atoms, and its marks are the means around their 10% and 90% points. Its count includes its share of the bonds, so a formally empty shell has one too.", "Energies are from the Fermi level, and states are counted down to −12 eV, or −17 for Zr 4d and Al 3p. A shell may have gaps between its marks, so its centre is a mean and needn't be a level. Weight in a distant band can pull a mark far out, and the centre too.", "Densities of states are of both spins, and are converged to about 5%, except beside narrow peaks and in dips. Those at the Fermi level are averaged over about 0.1 eV, so beside a steep edge they take in its tail.", "The rest of the states lies in shells that aren't named, such as most elements' outer s, or in no orbital, as between the atoms. Most metals' empty p shells aren't projected on, so their neighbours' counts and shares take in part of that weight."], "values": {"filled_shells": {"Zr 4d": {"electrons_per_atom": 3.1, "centre_eV": -2.92, "lower_mark_eV": -5.5, "upper_mark_eV": -0.6}, "Ni 3d": {"electrons_per_atom": 8.9, "centre_eV": -2.19, "lower_mark_eV": -3.7, "upper_mark_eV": -1.0}, "Al 3p": {"electrons_per_atom": 2.5, "centre_eV": -3.66, "lower_mark_eV": -6.8, "upper_mark_eV": -0.9}}, "states_at_the_fermi_level_per_eV_per_atom": 0.51, "mean_states_per_eV_per_atom_in_ranges_from_the_fermi_level": {"−1.5 to 0 eV": 1.03, "−0.3 to 0 eV": 0.59, "0 to 0.3 eV": 0.49, "0 to 1.5 eV": 0.48}, "shares_at_the_fermi_level_percent": {"Ni 3d": 54, "Al 3p": 18, "Zr 4d": 16, "the rest": 12}, "states_at_the_fermi_level_per_eV_per_atom_of_its_element": {"Zr 4d": 0.58, "Ni 3d": 0.49, "Al 3p": 0.32}}, "structure": {"cell": {"a": 5.125, "b": 4.076, "c": 9.114, "beta": 104.9}, "sites": [["Zr", "2e", 0.1076, 0.25, 0.2531], ["Ni", "2e", 0.1049, 0.25, 0.6431], ["Ni", "2e", 0.5703, 0.25, 0.1835], ["Ni", "2e", 0.5659, 0.25, 0.6855], ["Ni", "2e", 0.8124, 0.25, 0.9524], ["Al", "2e", 0.2978, 0.25, 0.9235], ["Al", "2e", 0.6868, 0.25, 0.455]], "relaxed_in": "r²SCAN", "starting_structure": "a calculated one from the Alexandria database"}, "ground_state": {"method": "r²SCAN", "program": "our DFT code", "energy_above_hull_meV_per_atom": 91, "magnetic_order": "none"}, "notes_on_the_results": {"notes": ["Within 1.5 eV of the Fermi level the density of states, per eV and atom and averaged over about 0.1 eV, is highest (2.30) at the lower end of that range. Within 1.5 eV of the Fermi level it is lowest (0.41) at +0.40 eV."]}, "run_times": {"this_property": ["Our DFT code, r²SCAN single point with density of states (14 atoms, 252 k-points, 1,664-point k-mesh for the density of states): 76 s on 16 vCPUs (Intel Xeon)."]}}